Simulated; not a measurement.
{"formula": "Hg3AsO4", "space_group": "P2_1/c", "property": "orbital make-up of the electronic states", "method": {"name": "r²SCAN, with Löwdin's projections of the states", "program": "our DFT code", "known_error": "In our tests on 61 crystals, our DFT code and VASP agreed within 0.05 eV on a centre and 1 point on a share nine times in ten, but another choice of orbitals often changes a share by 10 to 60% of itself, and typically moves a centre by 0.1 eV, or by 0.3 for an early metal's d and 0.7 for a metal's p."}, "notes": ["Our DFT code projects the states on free atoms' orbitals, made orthogonal by Löwdin's method, and our own script averages over energy, so counts and shares are approximate.", "A shell's centre is the mean energy of the middle 80% of its filled states, over all its element's atoms, and its marks are the means around their 10% and 90% points. Its count includes its share of the bonds, so a formally empty shell has one too.", "What a shell has below the lowest energy that is counted, as in the 2s bands of N, O and F, is left out, so its count can be short.", "Energies are from the valence-band top, and states are counted down to −12 eV, or −17 for Hg 5d and As 4s. A shell may have gaps between its marks, so its centre is a mean and needn't be a level. Weight in a distant band can pull a mark far out, and the centre too.", "The shares of the highest filled and the lowest empty state are means over any states that are degenerate with them. Those within 0.3 eV can differ, since a flatter band nearby can outweigh that state.", "These states are calculated without spin–orbit coupling, which would split Hg 5d."], "caution": "Some of these results are doubtful; see the notes after them.", "structure": {"cell": {"a": 8.967, "b": 5.121, "c": 14.435, "beta": 122.71}, "sites": [["Hg", "4e", 0.036, 0.1511, 0.0801], ["Hg", "4e", 0.2777, 0.1569, 0.4634], ["Hg", "4e", 0.4492, 0.6624, 0.1241], ["As", "4e", 0.2301, 0.632, 0.2737], ["O", "4e", 0.0478, 0.5241, 0.155], ["O", "4e", 0.2231, 0.5374, 0.384], ["O", "4e", 0.236, 0.5395, 0.7704], ["O", "4e", 0.4141, 0.5105, 0.2809]], "relaxed_in": "r²SCAN", "starting_structure": "a measured one from the Crystallography Open Database"}, "values": {"filled_shells": {"Hg 5d": {"electrons_per_atom": 9.9, "centre_eV": -5.75, "lower_mark_eV": -7.0, "upper_mark_eV": -4.2}, "As 4s": {"electrons_per_atom": 0.5, "centre_eV": -9.39, "lower_mark_eV": -9.6, "upper_mark_eV": -6.5}, "As 4p": {"electrons_per_atom": 1.2, "centre_eV": -5.36, "lower_mark_eV": -7.3, "upper_mark_eV": -3.1}, "O 2p": {"electrons_per_atom": 5.1, "centre_eV": -3.29, "lower_mark_eV": -7.1, "upper_mark_eV": -1.4}}, "shares_within_0.3_eV_of_the_valence_band_top_percent": {"O 2p": 37, "Hg 5d": 3, "the rest": 59}, "shares_within_0.3_eV_of_the_conduction_band_bottom_percent": {"O 2p": 12, "As 4s": 8, "Hg 5d": 5, "As 4p": 1, "the rest": 74}, "shares_of_the_highest_filled_state_percent": {"O 2p": 38, "Hg 5d": 3, "the rest": 58}, "shares_of_the_lowest_empty_state_percent": {"O 2p": 9, "As 4s": 9, "Hg 5d": 5, "the rest": 76}}, "ground_state": {"method": "r²SCAN", "program": "our DFT code", "energy_above_hull_meV_per_atom": 0, "magnetic_order": "none"}, "notes_on_the_results": {"notes": ["The rest of the states lies in shells that aren't named, such as most elements' outer s, or in no orbital, as between the atoms. At the valence-band top and conduction-band bottom it is so large that the named shells are a poor description. Most metals' empty p shells aren't projected on, so their neighbours' counts and shares take in part of that weight.", "The remaining notes are on the crystal's structure and ground state.", "At its size, the gap in r²SCAN is typically 20 to 40% too narrow, by our tests, and can be under half the real one."]}, "run_times": {"this_property": ["Our DFT code, r²SCAN single point with density of states (32 atoms, 45 k-points, 385-point k-mesh for the density of states): 93 s on 16 vCPUs (AMD EPYC)."]}}